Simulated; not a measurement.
{"formula": "FrYCdS3", "space_group": "Cmcm", "property": "orbital make-up of the electronic states", "method": {"name": "r²SCAN+rVV10, with Löwdin's projections of the states", "program": "our DFT code", "known_error": "In our tests on 61 crystals, our DFT code and VASP agreed within 0.05 eV on a centre and 1 point on a share nine times in ten, but another choice of orbitals often changes a share by 10 to 60% of itself, and typically moves a centre by 0.1 eV, or by 0.3 for an early metal's d and 0.7 for a metal's p."}, "notes": ["Our DFT code projects the states on free atoms' orbitals, made orthogonal by Löwdin's method, and our own script averages over energy, so counts and shares are approximate.", "A shell's centre is the mean energy of the middle 80% of its filled states, over all its element's atoms, and its marks are the means around their 10% and 90% points. Its count includes its share of the bonds, so a formally empty shell has one too.", "In our tests against measurement (in arXiv:1505.05245 and arXiv:2007.11150), r²SCAN put the d states of Zn and Cd 1.6 to 3.2 eV too high.", "Energies are from the valence-band top, and states are counted down to −17 eV. A shell may have gaps between its marks, so its centre is a mean and needn't be a level. Weight in a distant band can pull a mark far out, and the centre too.", "The shares of the highest filled and the lowest empty state are means over any states that are degenerate with them. Those within 0.3 eV can differ, since a flatter band nearby can outweigh that state.", "The rest of the states lies in shells that aren't named, such as most elements' outer s, or in no orbital, as between the atoms. At the lowest empty state it is so large that the named shells are a poor description. Most metals' empty p shells aren't projected on, so their neighbours' counts and shares take in part of that weight.", "The d shell of Y is wide enough to take in part of the neighbours' states, so its weight in the filled states can be too high.", "The values leave out spin–orbit coupling.", "The remaining notes are on the crystal's structure and ground state.", "Nearly all the compounds of Fr from which the hull is built are copies of like elements' compounds, so a missing competing phase is likelier than usual.", "The gap in r²SCAN+rVV10 is typically 20 to 30% too narrow, by our tests."], "structure": {"cell": {"a": 4.122, "b": 15.627, "c": 10.749}, "sites": [["Fr", "4c", 0, 0.2618, 0.25], ["Y", "4a", 0, 0, 0], ["Cd", "4c", 0, 0.5453, 0.25], ["S", "4c", 0, 0.9478, 0.25], ["S", "8f", 0, 0.3845, 0.5434]], "relaxed_in": "r²SCAN+rVV10", "starting_structure": "a guess, made by putting other elements into a structure that a learned potential had relaxed, and scaling its cell"}, "values": {"filled_shells": {"Y 4d": {"electrons_per_atom": 1.8, "centre_eV": null, "lower_mark_eV": null, "upper_mark_eV": -1.0}, "Cd 4d": {"electrons_per_atom": 10.0, "centre_eV": -7.7, "lower_mark_eV": -8.0, "upper_mark_eV": -7.3}, "S 3p": {"electrons_per_atom": 5.0, "centre_eV": -1.51, "lower_mark_eV": -3.4, "upper_mark_eV": -0.4}}, "shares_within_0.3_eV_of_the_valence_band_top_percent": {"S 3p": 94, "Cd 4d": 2, "Y 4d": 1, "the rest": 3}, "shares_within_0.3_eV_of_the_conduction_band_bottom_percent": {"Y 4d": 68, "S 3p": 7, "the rest": 25}, "shares_of_the_highest_filled_state_percent": {"S 3p": 95, "Cd 4d": 2, "the rest": 3}, "shares_of_the_lowest_empty_state_percent": {"S 3p": 11, "Y 4d": 6, "the rest": 83}}, "ground_state": {"method": "r²SCAN+rVV10", "program": "our DFT code", "energy_above_hull_meV_per_atom": 3, "magnetic_order": "none"}, "notes_on_the_results": {"notes": ["Part of Y 4d lies far down, among the s bands, which pull its lower mark down to −11.2 eV, and can pull its centre too, which comes out at −3.04 eV, so neither is given as a value."]}, "run_times": {"this_property": ["Our DFT code, r²SCAN+rVV10 single point with density of states (12 atoms, 147 k-points, 1,176-point k-mesh for the density of states): 95 s on 16 vCPUs (Intel Xeon)."]}}